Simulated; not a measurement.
{"formula": "Ti2MoCo6Ni3", "space_group": "R3m", "property": "plasma frequency and Fermi velocity", "method": {"name": "r²SCAN", "program": "The DFT code and BoltzTraP2 26.3.1", "known_error": "In our tests on 28 metals, its plasma frequencies missed the measured ones by 13% in the median and were mostly too high, most of all in the magnets Fe and FeSn, at 1.7 and 2.6 times the measured."}, "notes": ["BoltzTraP2 interpolated the bands from 168 irreducible k-points. The sums over the Fermi surface are at 300 K, without spin–orbit coupling. The plasma frequency is Drude's, unscreened. All electrons are taken to have one mean free path λ, which isn't calculated. Correlations that make electrons heavier are left out.", "These are the figures of the magnetic order that is given, and can change much with that order.", "The remaining notes are on the crystal's structure and ground state.", "r²SCAN puts the magnetic metals Cr, Fe and Co too low in energy beside many of their compounds, so one that has been made can seem unstable, most of all where that element is among its competing phases.", "r²SCAN can give a metal moments that are too large, or that the real one lacks, and can choose the wrong order."], "structure": {"cell": {"a": 5.056, "c": 18.515}, "sites": [["Ti", "3a", 0, 0, 0], ["Ti", "3a", 0, 0, 0.2146], ["Mo", "3a", 0, 0, 0.4318], ["Co", "9b", 0.1593, 0.8407, 0.772], ["Co", "9b", 0.173, 0.827, 0.327], ["Ni", "9b", 0.1659, 0.8341, 0.5491]], "relaxed_in": "r²SCAN", "starting_structure": "a calculated one, made by putting other elements into a structure from the Materials Project or the Crystallography Open Database and relaxing it with the learned potential PET-OMat"}, "values": {"plasma_frequency_eV": 2.52, "rms_fermi_velocity_1e5_m_per_s": 2.3, "resistivity_times_mean_free_path_1e-16_ohm_m2": 26.4, "lowest_plasma_frequency_eV": 1.85, "highest_plasma_frequency_eV": 2.79, "resistivity_times_mean_free_path_along_best_axis_1e-16_ohm_m2": 22.6, "resistivity_times_mean_free_path_along_worst_axis_1e-16_ohm_m2": 39.8, "spin_polarisation_of_current_percent": -16}, "ground_state": {"method": "r²SCAN", "program": "dft", "energy_above_hull_meV_per_atom": 73, "magnetic_order": "ferromagnetic"}, "notes_on_the_results": {"notes": ["The plasma frequency is 2.79 eV in the ab plane and 1.85 along c, with a root mean square of 2.52.", "The resistivity times λ is 22.6 × 10⁻¹⁶ Ω m² in the ab plane and 39.8 along c, with a harmonic mean of 26.4.", "The mean plasma frequency is 1.63 eV for the majority spin and 1.91 eV for the minority spin, which add in squares. In these sums the two spins have 0.14 and 0.38 states per eV and atom, with root-mean-square velocities of 2.88 and 2.04 × 10⁵ m/s. With one relaxation time, the current's spin polarisation is 16%, in favour of the minority spin."]}, "run_times": {"this_property": ["r²SCAN single point with band energies, 3 runs (12 atoms, 800 k-points, spin-polarised): from 38 s (bands at 72 k-points) to 62 s (bands at 320 k-points) on 16 vCPUs (AMD EPYC), summing to 2.4 min.", "BoltzTraP2, band interpolation and Boltzmann transport, 2 runs (12 atoms): 8 s (17 bands, 72 irreducible k-points) and 9 s (18 bands, 168 irreducible k-points) on 4 vCPUs (AMD EPYC).", "Together these used 39 vCPU-minutes."]}}